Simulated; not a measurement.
{"formula": "Nb4FeRu5", "space_group": "C2/m", "property": "Mössbauer parameters", "of": {"nucleus": "99Ru"}, "method": {"name": "r²SCAN", "program": "dft", "known_error": "In our tests its isomer shifts missed 11 measured ones by 0.06 mm/s on average, of a range of 1.9."}, "notes": ["The parameters are for atoms at rest. Velocities are for the γ ray of 89.4 keV. The coupling is eQVzz, for the excited level's tabulated quadrupole moment Q of +231 mb (Stone, IAEA, INDC(NDS)-0833, 2021). A site's number counts its element's sites in the structure's order.", "The hyperfine field rests on the calculated magnetic order, leaves out its orbital and dipolar parts, which can be as large, and isn't given as a value. In our tests on two oxides, with parallel spins, it was 0.9 and 2.9 times the measured one.", "The isomer shift is against Ru metal, from the density at the nucleus by a straight line that is fitted to the measured shifts of 11 sites. Four of those are complex ions, which we calculated in salts of our own choice. We haven't compared this nucleus's calculated couplings with measured ones.", "The gradients are those of the magnetic state, whose order, uneven filling of the orbitals or slight distortion can give a site a gradient or an asymmetry that the structure's symmetry forbids.", "The remaining notes are on the crystal's structure and ground state.", "r²SCAN puts the magnetic metals Cr, Fe and Co too low in energy beside many of their compounds, so one that has been made can seem unstable, most of all where that element is among its competing phases.", "r²SCAN can give a metal moments that are too large, or that the real one lacks, and can choose the wrong order."], "values": {"sites": {"Ru1": {"isomer_shift_mm_per_s": -0.05, "quadrupole_coupling_mm_per_s": 0.24, "Vzz_1e21_V_per_m2": 3.12, "asymmetry": 0.09, "Vzz_axis": "along b", "contact_hyperfine_field_T": null}, "Ru2": {"isomer_shift_mm_per_s": 0.01, "quadrupole_coupling_mm_per_s": -0.4, "Vzz_1e21_V_per_m2": -5.22, "asymmetry": 0.45, "Vzz_axis": "towards a neighbouring Ru", "contact_hyperfine_field_T": null}, "Ru3": {"isomer_shift_mm_per_s": 0.02, "quadrupole_coupling_mm_per_s": 0.43, "Vzz_1e21_V_per_m2": 5.51, "asymmetry": 0.02, "Vzz_axis": "at 84° to its shortest bond (to Nb)", "contact_hyperfine_field_T": null}}, "mean_isomer_shift_mm_per_s": 0.0}, "structure": {"cell": {"a": 14.391, "b": 4.284, "c": 5.337, "beta": 112.36}, "sites": [["Nb", "4i", 0.1955, 0, 0.1253], ["Nb", "4i", 0.4193, 0, 0.6629], ["Fe", "2a", 0, 0, 0], ["Ru", "2c", 0, 0, 0.5], ["Ru", "4i", 0.2025, 0, 0.6146], ["Ru", "4i", 0.3829, 0, 0.1394]], "relaxed_in": "r²SCAN", "starting_structure": "a calculated one from the Alexandria database"}, "ground_state": {"method": "r²SCAN", "program": "dft", "energy_above_hull_meV_per_atom": 52, "magnetic_order": "ferromagnetic"}, "notes_on_the_results": {"notes": ["At Ru1 the calculation gives a contact hyperfine field of −12.3 T, counted as positive along the crystal's net spin moment.", "At Ru2 the calculation gives a contact hyperfine field of −0.4 T, counted as positive along the crystal's net spin moment.", "At Ru3 the calculation gives a contact hyperfine field of −5.8 T, counted as positive along the crystal's net spin moment.", "By Löwdin's projections, Ru1's d orbitals hold 7.30 electrons, and dxy + dx²−y² − (dxz + dyz)/2 − dz² is +0.02, with z along the axis of Vzz; Ru2's d orbitals hold 7.30 electrons, and dxy + dx²−y² − (dxz + dyz)/2 − dz² is −0.03, with z along the axis of Vzz; Ru3's d orbitals hold 7.33 electrons, and dxy + dx²−y² − (dxz + dyz)/2 − dz² is +0.07, with z along the axis of Vzz. These counts move charge from anions to cations, so they compare only between sites with like neighbours, and to about 0.03 electron. A positive imbalance makes Vzz more positive, but uneven p orbitals, which aren't counted, often outweigh it."]}, "run_times": {"this_property": ["r²SCAN single point with electric field gradients, 2 runs (10 atoms, spin-polarised): 96 s (1,296 k-points) and 3.1 min (2,560 k-points) on 16 vCPUs (AMD EPYC).", "r²SCAN single point (10 atoms, 576 k-points, spin-polarised): 72 s on 16 vCPUs (AMD EPYC).", "Together these used 94 vCPU-minutes."]}}